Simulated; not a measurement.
{"material": "amorphous Fe₄₅B₃₀Co₂₅", "nominal_atomic_percent": {"B": 30.0, "Co": 25.0, "Fe": 45.0}, "how_its_cells_were_made": "The learned potential PET-OMat-S 1.0 cooled 4 melts of about 100 atoms (starting temperature 2500 to 2700 K) at 69 to 75 K/ps, with its pressure corrected to DFT's, to 45% of their starting temperature, and then to 300 K in a few ps. VASP, in r²SCAN at one k-point, with collinear spin from a ferromagnetic start, then relaxed each glass's atoms and volume at 0 K. So fast a quench leaves more disorder than a real glass has, and the composition may really crystallise or unmix.", "cell": "Number 3 of 4. One cell's values scatter about the glass's.", "atoms_in_the_cell": {"B": 29, "Co": 25, "Fe": 44}, "structure": {"method": "A learned potential's quench, relaxed in r²SCAN by VASP.", "cubic_cell_side_angstrom": 9.817, "positions_angstrom": {"B": [[2.52, 8.81, 4.98], [9.63, 0.99, 6.98], [9.32, 5.11, 7.0], [6.14, 4.68, 3.6], [1.28, 1.52, 6.26], [0.96, 6.32, 9.64], [3.95, 1.32, 8.07], [3.53, 4.55, 9.11], [7.22, 6.08, 9.77], [1.59, 5.9, 3.69], [4.75, 7.93, 9.41], [1.23, 2.1, 0.66], [7.72, 8.07, 4.3], [4.68, 6.57, 5.61], [4.63, 5.54, 3.06], [1.84, 8.77, 3.25], [3.69, 1.75, 4.29], [8.53, 2.91, 3.27], [7.56, 9.81, 4.69], [9.71, 5.82, 3.89], [5.02, 7.3, 2.57], [0.71, 3.14, 9.06], [7.09, 0.55, 8.48], [8.29, 7.87, 7.42], [9.76, 0.84, 0.29], [5.66, 2.44, 0.49], [8.15, 5.21, 1.15], [5.95, 4.43, 7.69], [6.51, 9.8, 1.51]], "Co": [[8.72, 2.1, 8.59], [1.05, 5.3, 5.65], [5.44, 0.21, 7.25], [2.76, 4.77, 2.64], [8.07, 4.9, 3.19], [6.16, 6.69, 4.08], [6.98, 3.98, 9.55], [3.31, 1.71, 0.22], [3.88, 6.39, 1.2], [8.56, 9.27, 1.19], [0.29, 7.03, 7.56], [4.43, 3.91, 1.07], [6.72, 3.23, 2.1], [0.24, 5.56, 1.76], [6.77, 8.35, 8.67], [8.99, 9.5, 8.38], [4.9, 3.01, 8.6], [1.68, 0.12, 1.51], [5.61, 0.94, 4.84], [0.93, 7.56, 4.72], [6.93, 2.98, 4.62], [5.38, 0.48, 9.65], [8.23, 7.17, 2.51], [0.32, 3.15, 7.03], [4.94, 7.4, 7.47]], "Fe": [[1.89, 4.26, 0.52], [1.67, 7.32, 1.74], [2.9, 6.84, 8.94], [7.44, 6.02, 7.71], [7.67, 3.57, 7.13], [0.68, 3.76, 3.3], [8.87, 7.24, 0.03], [3.86, 8.87, 1.28], [2.62, 2.33, 2.42], [5.06, 1.44, 2.25], [9.27, 1.6, 4.89], [4.49, 8.61, 5.48], [9.38, 9.09, 3.42], [6.13, 8.96, 3.29], [3.22, 0.81, 6.12], [1.64, 5.02, 8.0], [9.14, 3.28, 1.09], [1.58, 0.82, 4.19], [1.11, 8.54, 9.47], [2.67, 7.08, 6.39], [9.79, 1.49, 2.36], [3.31, 7.21, 3.74], [6.72, 8.29, 6.11], [8.97, 4.02, 5.16], [6.16, 5.02, 5.7], [4.61, 3.42, 3.66], [7.5, 1.19, 6.51], [5.29, 5.77, 9.17], [7.49, 1.12, 3.01], [4.86, 2.82, 6.13], [1.39, 1.16, 8.51], [3.68, 9.72, 3.48], [3.38, 5.06, 4.94], [7.52, 1.47, 0.54], [3.34, 9.18, 8.39], [6.22, 5.6, 1.71], [1.42, 9.15, 6.84], [9.09, 8.98, 5.85], [8.49, 6.5, 5.48], [2.17, 3.05, 5.1], [2.69, 2.95, 7.62], [6.22, 7.87, 1.04], [9.25, 4.88, 9.07], [4.07, 5.1, 7.16]]}}, "density": {"method": "The volume that VASP's r²SCAN gave after the learned potential's quench.", "known_error": "Against 31 measured amorphous metals it was 3% high on average, and its root-mean-square error in a change was 9%.", "g_per_cm3": 7.45}}